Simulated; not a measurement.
{"material": "amorphous SiO₂/largely crystalline HfO₂ with an oxide layer of 75% V and 25% Y", "family": "dipole layers between amorphous silica and largely crystalline hafnia", "design": {"dopant": "V", "codopant": "Y", "share": 25}, "added_cations_1e14_per_cm2": {"V": 5.44, "Y": 1.81}, "method": "Learned potentials made this structure. NEP89 quenched the two films, and PET-MAD relaxed them, and then, with every mass set to 25 u, melted the middle of the stack at 5000 K, held it at 3200 K for 4.5 ps, cooled it to 1400 K in 9 ps and then to 100 K, and relaxed it. r²SCAN at 500 eV (PAW, Γ point, dipole correction) then relaxed it for up to 12 steps, towards 0.12 eV/Å. Atoms tagged 0 stayed where the potentials put them, and those tagged 2 moved as one body. The undoped stacks' and crystalline oxides' values were calculated beforehand in the DFT code, with the same PAW files. A threshold shift is the vacuum step of a blank, which is the same stack with a layer of HfO₂, less this stack's.", "check_against_measurements": "This method missed its check: for six elements, differences between mean shifts were 0.32 V off, where 0.25 was allowed and predicting no change gives 0.44. That supports a large change's direction, and not its size. The other quantities are unchecked. No measured shift was compared for V. Measured with Y alone, in other stacks: −0.14 V for 0.1 nm of its oxide, and −0.22 V for 0.7 nm (Zheng et al., IEEE Transactions on Electron Devices, 2022).", "limits": "There is no silicon channel, gate metal or fixed charge, and the layer was put at the interface by hand. The potentials have no explicit long-range electrostatics. PET-MAD's energies favour large dipoles more than r²SCAN's do, so it probably exaggerates differences between layers. The slab's free faces can set its gap. The melt's height is fixed by an assumed volume for each oxide, which the added thickness mostly repeats.", "note": "This is one small glass. Its step scatters from glass to glass by 0.6 to 1.2 V, depending on the layer, so only the mean of many is a prediction. A state's shares are as the DFT code divides it among the atoms, and another division would give other shares.", "zero_of_the_shifts": "The blank only adds HfO₂ to HfO₂, which should shift nothing, yet its vacuum step lies 0.26 ± 0.05 V from that of the stack with no layer, for an unknown cause. So the zero of these shifts is unsure by about that much, and those from the blank were mostly more negative than the measured ones.", "threshold_shift_of_all_cells_V": {"mean": -0.318, "standard_error": 0.074, "cells": 126, "mean_from_the_stack_with_no_layer": -0.05}, "r2SCAN": {"vacuum_step_hafnia_less_silica_eV": 0.165, "slab_gap_eV": 1.894, "highest_filled_state_shares": {"Si": 0.0, "O": 0.93, "Hf": 0.05, "V": 0.02, "Y": 0.0}, "lowest_empty_state_shares": {"Si": 0.0, "O": 0.25, "Hf": 0.03, "V": 0.73, "Y": 0.0}, "threshold_shift_V": -1.413, "largest_force_left_eV_per_angstrom": 0.117, "dopants": {"V": {"effective_coordination_number": 3.97, "oxygen_bond_angstrom": 1.739, "share_of_its_oxygens_on_Si": 0.05, "share_of_its_oxygens_on_Hf": 0.59}, "Y": {"effective_coordination_number": 4.37, "oxygen_bond_angstrom": 2.189, "share_of_its_oxygens_on_Si": 0.45, "share_of_its_oxygens_on_Hf": 0.18}}, "Si_O_Si_bridges": 46, "oxygens_on_one_Si": 4, "O_O_bonds": 0}, "structure_from_the_learned_potentials": {"cell_angstrom": [10.5, 10.5, 30.0], "elements": "Si O O O O O O Si O Si O O Si O Si Si O O O O O O O Si O Si Si Si O Si O O Si O Si O O O Si Si O O O O O O Si Si O O O O O O Si Si O O O O O Si Si O O O O Si O Si O Si Hf O O Hf O O Hf Hf Hf O O Hf O O Hf O O O O O O Hf Hf O O Hf O O O O O O O O Hf O O Hf O O Hf Hf O O Hf O O O O O O Hf O Hf O O O Hf O O O Hf Hf Hf Hf O O O O O Hf Hf V O O O O O V Y O Y O V V V O O O O O V O O O O O O", "tags": "11101010101011101001100101010110001111101001011000011100110100110100000121111222111222112121221211121112111222122122121122212111121221212121222211111111111111111111111111", "positions_angstrom": [[7.471, 3.902, 12.11], [2.919, 10.314, 11.152], [7.307, 2.269, 12.276], [4.388, 4.452, 6.212], [2.902, 7.807, 11.62], [7.135, 4.186, 6.145], [2.234, 2.222, 11.965], [8.097, 5.47, 6.521], [7.432, 4.065, 10.49], [2.338, 1.19, 5.957], [6.434, 1.216, 9.968], [5.652, 2.505, 7.59], [5.689, 6.319, 9.175], [7.142, 6.555, 9.899], [10.018, 5.27, 11.831], [0.326, 8.301, 8.582], [8.426, 8.897, 11.718], [5.387, 7.601, 8.19], [7.51, 8.94, 7.123], [7.127, 8.171, 13.79], [5.586, 8.181, 11.618], [2.685, 3.723, 7.925], [7.8, 0.941, 7.714], [0.878, 2.813, 11.295], [9.202, 10.196, 5.568], [6.228, 1.263, 11.565], [0.176, 9.542, 5.899], [4.35, 7.09, 11.671], [9.549, 5.746, 5.82], [3.326, 1.365, 11.176], [10.132, 6.846, 12.22], [5.148, 8.707, 5.928], [6.307, 1.23, 8.361], [0.181, 9.492, 7.514], [2.042, 8.992, 10.951], [6.27, 4.566, 12.907], [9.694, 8.082, 9.708], [4.539, 6.215, 10.302], [8.137, 5.283, 9.64], [5.132, 10.328, 6.184], [8.848, 4.527, 12.68], [1.743, 5.409, 5.984], [5.978, 4.854, 8.426], [0.839, 4.358, 11.849], [0.517, 6.892, 7.792], [3.49, 1.861, 9.638], [5.217, 5.22, 13.966], [0.481, 6.482, 6.218], [0.49, 7.967, 5.432], [2.345, 2.781, 5.499], [3.814, 0.568, 5.639], [6.71, 10.425, 12.346], [1.703, 8.644, 9.41], [10.105, 1.965, 11.703], [2.765, 4.144, 6.354], [6.256, 7.944, 6.859], [9.599, 5.38, 10.281], [5.87, 5.98, 15.213], [8.501, 5.274, 8.096], [4.723, 1.594, 11.942], [6.557, 0.323, 5.522], [7.849, 10.387, 6.452], [6.877, 8.776, 12.383], [0.555, 9.194, 11.659], [1.267, 0.123, 5.327], [1.037, 2.682, 9.664], [5.297, 0.058, 7.81], [2.272, 2.344, 8.67], [1.971, 1.234, 7.54], [5.749, 4.013, 7.036], [7.004, 6.656, 6.241], [9.822, 8.165, 11.326], [9.898, 2.239, 24.238], [4.382, 3.983, 20.861], [9.663, 4.081, 20.692], [0.444, 5.7, 20.514], [7.434, 9.235, 19.183], [3.5, 3.988, 24.664], [2.057, 7.487, 23.143], [4.648, 5.736, 24.23], [2.948, 3.941, 19.326], [4.881, 10.016, 18.647], [4.618, 7.564, 20.368], [9.896, 5.738, 24.246], [5.898, 5.737, 22.646], [5.94, 0.486, 24.612], [0.126, 2.278, 20.531], [1.741, 4.001, 21.008], [8.748, 7.49, 24.673], [3.802, 1.998, 19.403], [8.751, 0.495, 24.672], [9.946, 0.265, 20.463], [8.749, 3.987, 24.668], [4.646, 9.234, 24.236], [0.526, 9.024, 20.448], [0.647, 9.232, 22.661], [10.085, 9.858, 14.348], [8.058, 3.898, 19.23], [8.982, 2.131, 19.28], [0.691, 3.99, 24.611], [2.456, 0.754, 17.718], [6.136, 9.496, 16.13], [6.973, 4.013, 21.078], [3.175, 9.235, 22.849], [7.068, 7.486, 20.993], [9.604, 6.337, 15.79], [5.742, 6.155, 17.23], [8.427, 2.24, 22.849], [0.691, 0.488, 24.611], [7.313, 7.489, 23.139], [9.776, 7.372, 20.781], [3.499, 7.486, 24.663], [9.898, 9.238, 24.248], [5.579, 5.652, 20.604], [8.426, 9.241, 22.862], [3.172, 5.737, 22.847], [8.833, 0.166, 18.618], [0.654, 2.238, 22.655], [4.365, 5.448, 18.866], [6.851, 0.579, 20.998], [0.646, 5.741, 22.659], [3.178, 2.236, 22.854], [5.94, 3.993, 24.611], [5.575, 2.256, 20.589], [3.5, 0.485, 24.667], [5.924, 9.283, 20.496], [6.389, 2.871, 18.978], [1.228, 2.726, 18.916], [2.895, 3.317, 17.088], [7.314, 0.49, 23.144], [1.828, 7.387, 20.978], [8.425, 5.74, 22.858], [5.939, 7.483, 24.607], [8.332, 7.417, 19.273], [7.311, 3.99, 23.139], [3.185, 7.304, 19.006], [4.646, 2.237, 24.243], [7.406, 7.29, 17.331], [5.9, 2.243, 22.66], [1.871, 0.648, 20.846], [0.69, 7.489, 24.621], [5.901, 9.233, 22.654], [2.062, 3.986, 23.138], [2.063, 0.486, 23.14], [3.172, 0.337, 19.692], [4.799, 1.468, 16.132], [0.334, 3.964, 16.69], [10.354, 1.09, 17.459], [8.913, 9.962, 16.571], [5.417, 4.039, 16.885], [9.667, 5.086, 16.948], [9.062, 0.589, 12.804], [4.347, 6.214, 13.012], [8.275, 8.119, 15.579], [1.135, 1.45, 15.489], [4.323, 3.135, 16.1], [5.668, 0.169, 17.141], [1.418, 1.902, 17.154], [4.287, 3.966, 14.52], [2.318, 9.214, 19.253], [9.623, 5.745, 18.71], [9.904, 8.82, 18.758], [6.913, 5.738, 19.103], [9.954, 0.55, 15.593], [4.241, 7.429, 17.346], [4.313, 0.131, 20.936], [7.078, 0.858, 17.664], [8.197, 4.233, 17.152], [8.947, 1.585, 14.768], [1.85, 5.726, 18.988]]}, "structure_after_r2SCAN": {"cell_angstrom": [10.5, 10.5, 30.0], "elements": "Si O O O O O O Si O Si O O Si O Si Si O O O O O O O Si O Si Si Si O Si O O Si O Si O O O Si Si O O O O O O Si Si O O O O O O Si Si O O O O O Si Si O O O O Si O Si O Si Hf O O Hf O O Hf Hf Hf O O Hf O O Hf O O O O O O Hf Hf O O Hf O O O O O O O O Hf O O Hf O O Hf Hf O O Hf O O O O O O Hf O Hf O O O Hf O O O Hf Hf Hf Hf O O O O O Hf Hf V O O O O O V Y O Y O V V V O O O O O V O O O O O O", "tags": "11101010101011101001100101010110001111101001011000011100110100110100000121111222111222112121221211121112111222122122121122212111121221212121222211111111111111111111111111", "positions_angstrom": [[7.454, 3.963, 12.183], [2.959, 10.304, 11.075], [7.303, 2.323, 12.291], [4.388, 4.452, 6.212], [2.961, 7.807, 11.602], [7.135, 4.186, 6.145], [2.242, 2.184, 11.948], [8.097, 5.47, 6.521], [7.379, 4.167, 10.563], [2.338, 1.19, 5.957], [6.455, 1.26, 9.958], [5.652, 2.505, 7.59], [5.705, 6.325, 9.181], [7.174, 6.605, 9.844], [10.049, 5.259, 11.826], [0.326, 8.301, 8.582], [8.474, 8.875, 11.764], [5.387, 7.601, 8.19], [7.51, 8.94, 7.123], [7.14, 8.302, 13.851], [5.644, 8.161, 11.655], [2.685, 3.723, 7.925], [7.8, 0.941, 7.714], [0.879, 2.78, 11.302], [9.202, 10.196, 5.568], [6.259, 1.304, 11.558], [0.176, 9.542, 5.899], [4.399, 7.082, 11.71], [9.549, 5.746, 5.82], [3.348, 1.357, 11.152], [10.192, 6.835, 12.191], [5.148, 8.707, 5.928], [6.307, 1.23, 8.361], [0.181, 9.492, 7.514], [2.086, 8.975, 10.929], [6.307, 4.599, 13.078], [9.701, 8.105, 9.715], [4.597, 6.199, 10.342], [8.142, 5.307, 9.652], [5.132, 10.328, 6.184], [8.868, 4.557, 12.692], [1.743, 5.409, 5.984], [5.978, 4.854, 8.426], [0.855, 4.331, 11.834], [0.517, 6.892, 7.792], [3.508, 1.88, 9.62], [5.181, 5.239, 14.087], [0.481, 6.482, 6.218], [0.49, 7.967, 5.432], [2.345, 2.781, 5.499], [3.814, 0.568, 5.639], [6.768, 10.453, 12.289], [1.72, 8.61, 9.392], [10.102, 1.948, 11.728], [2.765, 4.144, 6.354], [6.256, 7.944, 6.859], [9.611, 5.358, 10.276], [5.779, 6.05, 15.336], [8.501, 5.274, 8.096], [4.741, 1.582, 11.925], [6.557, 0.323, 5.522], [7.849, 10.387, 6.452], [6.917, 8.807, 12.406], [0.614, 9.183, 11.648], [1.267, 0.123, 5.327], [1.033, 2.65, 9.664], [5.297, 0.058, 7.81], [2.272, 2.344, 8.67], [1.971, 1.234, 7.54], [5.749, 4.013, 7.036], [7.004, 6.656, 6.241], [9.867, 8.174, 11.337], [9.647, 2.167, 24.388], [4.175, 3.955, 21.003], [9.443, 4.012, 20.785], [0.234, 5.637, 20.663], [7.316, 9.204, 19.37], [3.249, 3.916, 24.815], [1.807, 7.415, 23.293], [4.398, 5.664, 24.381], [2.773, 3.9, 19.481], [4.778, 10.039, 18.79], [4.429, 7.517, 20.484], [9.645, 5.666, 24.397], [5.647, 5.665, 22.796], [5.689, 0.414, 24.762], [-0.063, 2.217, 20.659], [1.509, 3.912, 21.144], [8.498, 7.418, 24.823], [3.591, 1.943, 19.616], [8.501, 0.423, 24.823], [9.76, 0.2, 20.572], [8.498, 3.915, 24.818], [4.396, 9.162, 24.387], [0.338, 8.966, 20.594], [0.397, 9.16, 22.811], [10.195, 9.956, 14.374], [7.839, 3.774, 19.34], [8.84, 2.047, 19.352], [0.44, 3.918, 24.761], [2.377, 0.7, 17.836], [5.924, 9.435, 16.253], [6.748, 3.926, 21.204], [2.925, 9.163, 22.999], [6.85, 7.401, 21.131], [9.421, 6.311, 15.927], [5.542, 6.156, 17.382], [8.176, 2.168, 22.999], [0.441, 0.416, 24.761], [7.062, 7.417, 23.29], [9.569, 7.317, 20.949], [3.249, 7.414, 24.814], [9.648, 9.166, 24.398], [5.399, 5.604, 20.741], [8.176, 9.169, 23.012], [2.921, 5.665, 22.998], [8.722, 0.078, 18.684], [0.404, 2.166, 22.806], [4.192, 5.403, 18.994], [6.621, 0.523, 21.169], [0.395, 5.669, 22.809], [2.928, 2.164, 23.004], [5.69, 3.921, 24.762], [5.359, 2.193, 20.75], [3.25, 0.413, 24.818], [5.753, 9.233, 20.636], [6.192, 2.719, 19.109], [1.072, 2.649, 19.032], [2.83, 3.301, 17.235], [7.063, 0.418, 23.295], [1.617, 7.323, 21.116], [8.174, 5.668, 23.008], [5.689, 7.411, 24.757], [8.15, 7.358, 19.438], [7.06, 3.918, 23.289], [2.983, 7.25, 19.15], [4.396, 2.165, 24.394], [7.193, 7.283, 17.515], [5.65, 2.171, 22.811], [1.667, 0.578, 20.988], [0.439, 7.417, 24.771], [5.65, 9.161, 22.804], [1.811, 3.914, 23.289], [1.812, 0.414, 23.29], [2.985, 0.27, 19.844], [4.718, 1.492, 16.257], [0.255, 4.011, 16.845], [10.28, 1.004, 17.563], [8.888, 9.874, 16.609], [5.34, 4.052, 17.008], [9.533, 5.07, 17.1], [9.061, 0.612, 12.908], [4.364, 6.212, 13.053], [8.058, 8.049, 15.752], [1.044, 1.52, 15.614], [4.241, 3.148, 16.227], [5.541, 0.147, 17.26], [1.327, 1.856, 17.328], [4.236, 4.001, 14.634], [2.144, 9.162, 19.389], [9.491, 5.751, 18.834], [9.764, 8.724, 18.884], [6.748, 5.654, 19.23], [9.939, 0.538, 15.68], [4.036, 7.404, 17.486], [4.093, 0.005, 21.089], [7.006, 0.772, 17.709], [8.099, 4.155, 17.302], [8.875, 1.544, 14.863], [1.672, 5.656, 19.159]]}, "run_times": ["melt and quench of 2 cells with the learned potential PET-MAD, 64 runs (170 atoms): 2,615 to 6,395 s each on 4 vCPUs (AMD EPYC, Intel Xeon).", "r²SCAN relaxation, 128 runs (170 atoms): 99 to 728 s each on 16 vCPUs (AMD EPYC, Intel Xeon).", "HSE06 single point, 4 runs (170 atoms): 606 to 1,028 s each on 16 vCPUs (AMD EPYC, Intel Xeon)."]}